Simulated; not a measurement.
{"series": "Ions by the loss of X from GaClX2, in the gas", "what_changes": "the ligand X", "about": "These values are gathered from the members' own records, and the series may have further members that aren't given here. A pair of members is compared in the methods that have both. The methods disagree on it if two put it in opposite orders, each by more than any stated margin, and it's otherwise too close to tell if one is within that margin. Signs are counted likewise. A percentage is null where the mean size is within the margin. Agreement between methods doesn't show that they're right.", "quantities": [{"quantity": "the threshold at 0 K of dissociative attachment, with the electron on what is lost, in eV", "methods_and_checks": ["A threshold is the least energy that an electron has to bring for the parts at rest, with no barrier or resonance calculated, and a negative one means that the step gives out energy. Single points in PySCF, in a triple-zeta basis with diffuse functions (quadruple zeta for CCSD(T)), on ωB97X-D3(BJ) structures, with a shared spin–orbit shift and, unless the value is vertical, zero-point energy. A member may never have been made. Each ion has the lowest form that any start reached. Other isomers weren't searched for, and may lie lower. Thresholds of attachment aren't checked against measurements."], "members": [{"member": "e⁻ + GaH2Cl → GaHCl + H⁻ (X = H)", "ωB97M-V": 2.54, "PBE0-D3(BJ)": 2.59, "r²SCAN-D4": 2.52, "B2GP-PLYP-D3(BJ)": 2.74, "CCSD(T)": 2.63}, {"member": "e⁻ + GaMe2Cl → GaMeCl + CH3⁻ (X = Me)", "ωB97M-V": 3.15, "PBE0-D3(BJ)": 3.17, "r²SCAN-D4": 3.07, "B2GP-PLYP-D3(BJ)": 3.2, "CCSD(T)": 3.18}, {"member": "e⁻ + GaEt2Cl → GaEtCl + C2H5⁻ (X = Et)", "ωB97M-V": 3.18, "PBE0-D3(BJ)": 3.2, "r²SCAN-D4": 3.1, "B2GP-PLYP-D3(BJ)": 3.25, "CCSD(T)": 3.24}, {"member": "e⁻ + GaF2Cl → GaFCl + F⁻ (X = F)", "ωB97M-V": 1.78, "PBE0-D3(BJ)": 1.76, "r²SCAN-D4": 1.79, "B2GP-PLYP-D3(BJ)": 1.81, "CCSD(T)": 1.93}, {"member": "e⁻ + GaClBr2 → GaClBr + Br⁻ (X = Br)", "ωB97M-V": 0.2, "PBE0-D3(BJ)": 0.22, "r²SCAN-D4": 0.17, "B2GP-PLYP-D3(BJ)": 0.28, "CCSD(T)": 0.28}, {"member": "e⁻ + GaClI2 → GaClI + I⁻ (X = I)", "ωB97M-V": -0.19, "PBE0-D3(BJ)": -0.14, "r²SCAN-D4": -0.21, "B2GP-PLYP-D3(BJ)": -0.05, "CCSD(T)": -0.11}, {"member": "e⁻ + GaCl(NH2)2 → GaCl(NH2) + NH2⁻ (X = NH2, amido)", "ωB97M-V": 3.09, "PBE0-D3(BJ)": 3.09, "r²SCAN-D4": 2.99, "B2GP-PLYP-D3(BJ)": 3.11, "CCSD(T)": 3.12}, {"member": "e⁻ + GaCl(NMe2)2 → GaCl(NMe2) + NMe2⁻ (X = NMe2, dimethylamido)", "ωB97M-V": 2.63, "PBE0-D3(BJ)": 2.55, "r²SCAN-D4": 2.42, "B2GP-PLYP-D3(BJ)": 2.7}, {"member": "e⁻ + GaCl(OH)2 → GaCl(OH) + OH⁻ (X = OH, hydroxo)", "ωB97M-V": 2.53, "PBE0-D3(BJ)": 2.54, "r²SCAN-D4": 2.5, "B2GP-PLYP-D3(BJ)": 2.56, "CCSD(T)": 2.62}], "agreement": {"margin": 0.05, "all methods": {"on_each_member's_sign": {"agree": 8, "disagree": 0, "too_close_to_tell": 1}, "on_each_pair's_order": {"agree": 32, "disagree": 2, "too_close_to_tell": 2}}, "PBE0-D3(BJ) against ωB97M-V": {"on_each_member's_sign": {"agree": 9, "disagree": 0}, "on_each_pair's_order": {"agree": 32, "disagree": 0, "too_close_to_tell": 4}, "mean_difference": 0.00778, "mean_absolute_difference_as_percent_of_the_mean_size": 1.4, "mean_absolute_difference_in_changes_between_members_as_percent_of_their_mean_size": 3.1}, "r²SCAN-D4 against ωB97M-V": {"on_each_member's_sign": {"agree": 9, "disagree": 0}, "on_each_pair's_order": {"agree": 32, "disagree": 2, "too_close_to_tell": 2}, "mean_difference": -0.0622, "mean_absolute_difference_as_percent_of_the_mean_size": 3.0, "mean_absolute_difference_in_changes_between_members_as_percent_of_their_mean_size": 5.1}, "B2GP-PLYP-D3(BJ) against ωB97M-V": {"on_each_member's_sign": {"agree": 8, "disagree": 0, "too_close_to_tell": 1}, "on_each_pair's_order": {"agree": 33, "disagree": 0, "too_close_to_tell": 3}, "mean_difference": 0.0767, "mean_absolute_difference_as_percent_of_the_mean_size": 3.6, "mean_absolute_difference_in_changes_between_members_as_percent_of_their_mean_size": 4.7}, "CCSD(T) against ωB97M-V": {"on_each_member's_sign": {"agree": 8, "disagree": 0}, "on_each_pair's_order": {"agree": 26, "disagree": 0, "too_close_to_tell": 2}, "mean_difference": 0.0763, "mean_absolute_difference_as_percent_of_the_mean_size": 3.7, "mean_absolute_difference_in_changes_between_members_as_percent_of_their_mean_size": 2.9}}}, {"quantity": "the threshold at 0 K of dissociative ionisation, in eV", "methods_and_checks": ["A threshold is the least energy that an electron has to bring for the parts at rest, with no barrier or resonance calculated, and a negative one means that the step gives out energy. Single points in PySCF, in a triple-zeta basis with diffuse functions (quadruple zeta for CCSD(T)), on ωB97X-D3(BJ) structures, with a shared spin–orbit shift and, unless the value is vertical, zero-point energy. A member may never have been made. Each ion has the lowest form that any start reached. Other isomers weren't searched for, and may lie lower. The check that follows covers only the members that are marked as within it. On 16 measured thresholds of dissociative ionisation (of halomethanes, three hydrides and three carbonyls), ωB97M-V is off by a mean of 0.25 eV (2.1%), which passes the limit of 3% that was set beforehand, as do its trends."], "members": [{"member": "e⁻ + GaH2Cl → GaHCl⁺ + H + 2 e⁻ (X = H)", "ωB97M-V": 10.81, "PBE0-D3(BJ)": 10.74, "r²SCAN-D4": 10.87, "B2GP-PLYP-D3(BJ)": 10.74, "CCSD(T)": 10.88}, {"member": "e⁻ + GaMe2Cl → GaMeCl⁺ + CH3 + 2 e⁻ (X = Me)", "ωB97M-V": 10.16, "PBE0-D3(BJ)": 10.09, "r²SCAN-D4": 10.03, "B2GP-PLYP-D3(BJ)": 10.09, "CCSD(T)": 10.23}, {"member": "e⁻ + GaEt2Cl → GaEtCl⁺ + C2H5 + 2 e⁻ (X = Et)", "ωB97M-V": 9.79, "PBE0-D3(BJ)": 9.68, "r²SCAN-D4": 9.62, "B2GP-PLYP-D3(BJ)": 9.73, "CCSD(T)": 9.9}, {"member": "e⁻ + GaF2Cl → GaFCl⁺ + F + 2 e⁻ (X = F)", "ωB97M-V": 13.74, "PBE0-D3(BJ)": 13.65, "r²SCAN-D4": 13.85, "B2GP-PLYP-D3(BJ)": 13.77, "CCSD(T)": 13.89}, {"member": "e⁻ + GaClBr2 → GaClBr⁺ + Br + 2 e⁻ (X = Br)", "ωB97M-V": 11.4, "PBE0-D3(BJ)": 11.49, "r²SCAN-D4": 11.6, "B2GP-PLYP-D3(BJ)": 11.45, "CCSD(T)": 11.49}, {"member": "e⁻ + GaClI2 → GaClI⁺ + I + 2 e⁻ (X = I)", "ωB97M-V": 10.47, "PBE0-D3(BJ)": 10.59, "r²SCAN-D4": 10.64, "B2GP-PLYP-D3(BJ)": 10.54, "CCSD(T)": 10.51}, {"member": "e⁻ + GaCl(NH2)2 → GaCl(NH2)⁺ + NH2 + 2 e⁻ (X = NH2, amido)", "ωB97M-V": 11.18, "PBE0-D3(BJ)": 11.1, "r²SCAN-D4": 11.1, "B2GP-PLYP-D3(BJ)": 11.18, "CCSD(T)": 11.3}, {"member": "e⁻ + GaCl(NMe2)2 → GaCl(NMe2)⁺ + NMe2 + 2 e⁻ (X = NMe2, dimethylamido)", "note": "In ωB97M-V the form found of GaCl(NMe2)⁺ lies 0.72 eV above GaCl and NMe2⁺ (rearranged), so it's at best metastable, and a loose complex of those would be lower.", "ωB97M-V": 10.31, "PBE0-D3(BJ)": 10.19, "r²SCAN-D4": 10.15, "B2GP-PLYP-D3(BJ)": 10.33}, {"member": "e⁻ + GaCl(OH)2 → GaCl(OH)⁺ + OH + 2 e⁻ (X = OH, hydroxo)", "ωB97M-V": 12.2, "PBE0-D3(BJ)": 12.12, "r²SCAN-D4": 12.23, "B2GP-PLYP-D3(BJ)": 12.23, "CCSD(T)": 12.36}], "agreement": {"margin": 0.05, "all methods": {"on_each_member's_sign": {"agree": 9, "disagree": 0}, "on_each_pair's_order": {"agree": 36, "disagree": 0}}, "PBE0-D3(BJ) against ωB97M-V": {"on_each_member's_sign": {"agree": 9, "disagree": 0}, "on_each_pair's_order": {"agree": 36, "disagree": 0}, "mean_difference": -0.0456, "mean_absolute_difference_as_percent_of_the_mean_size": 0.8, "mean_absolute_difference_in_changes_between_members_as_percent_of_their_mean_size": 6.5}, "r²SCAN-D4 against ωB97M-V": {"on_each_member's_sign": {"agree": 9, "disagree": 0}, "on_each_pair's_order": {"agree": 36, "disagree": 0}, "mean_difference": 0.00333, "mean_absolute_difference_as_percent_of_the_mean_size": 1.1, "mean_absolute_difference_in_changes_between_members_as_percent_of_their_mean_size": 12.5}, "B2GP-PLYP-D3(BJ) against ωB97M-V": {"on_each_member's_sign": {"agree": 9, "disagree": 0}, "on_each_pair's_order": {"agree": 36, "disagree": 0}, "mean_difference": 0.0, "mean_absolute_difference_as_percent_of_the_mean_size": 0.4, "mean_absolute_difference_in_changes_between_members_as_percent_of_their_mean_size": 4.6}, "CCSD(T) against ωB97M-V": {"on_each_member's_sign": {"agree": 8, "disagree": 0}, "on_each_pair's_order": {"agree": 28, "disagree": 0}, "mean_difference": 0.101, "mean_absolute_difference_as_percent_of_the_mean_size": 0.9, "mean_absolute_difference_in_changes_between_members_as_percent_of_their_mean_size": 3.4}}}, {"quantity": "the threshold at 0 K of dissociative attachment, with the electron on what remains, in eV", "methods_and_checks": ["A threshold is the least energy that an electron has to bring for the parts at rest, with no barrier or resonance calculated, and a negative one means that the step gives out energy. Single points in PySCF, in a triple-zeta basis with diffuse functions (quadruple zeta for CCSD(T)), on ωB97X-D3(BJ) structures, with a shared spin–orbit shift and, unless the value is vertical, zero-point energy. A member may never have been made. Each ion has the lowest form that any start reached. Other isomers weren't searched for, and may lie lower. Thresholds of attachment aren't checked against measurements."], "members": [{"member": "e⁻ + GaH2Cl → GaHCl⁻ + H (X = H)", "ωB97M-V": 1.31, "PBE0-D3(BJ)": 1.29, "r²SCAN-D4": 1.36, "B2GP-PLYP-D3(BJ)": 1.35, "CCSD(T)": 1.37}, {"member": "e⁻ + GaMe2Cl → GaMeCl⁻ + CH3 (X = Me)", "ωB97M-V": 1.29, "PBE0-D3(BJ)": 1.32, "r²SCAN-D4": 1.19, "B2GP-PLYP-D3(BJ)": 1.32, "CCSD(T)": 1.31}, {"member": "e⁻ + GaEt2Cl → GaEtCl⁻ + C2H5 (X = Et)", "ωB97M-V": 1.05, "PBE0-D3(BJ)": 1.06, "r²SCAN-D4": 0.94, "B2GP-PLYP-D3(BJ)": 1.1, "CCSD(T)": 1.11}, {"member": "e⁻ + GaF2Cl → GaFCl⁻ + F (X = F)", "ωB97M-V": 2.07, "PBE0-D3(BJ)": 2.08, "r²SCAN-D4": 2.2, "B2GP-PLYP-D3(BJ)": 2.21, "CCSD(T)": 2.25}, {"member": "e⁻ + GaClBr2 → GaClBr⁻ + Br (X = Br)", "ωB97M-V": 0.29, "PBE0-D3(BJ)": 0.47, "r²SCAN-D4": 0.53, "B2GP-PLYP-D3(BJ)": 0.46, "CCSD(T)": 0.41}, {"member": "e⁻ + GaClI2 → GaClI⁻ + I (X = I)", "ωB97M-V": -0.44, "PBE0-D3(BJ)": -0.21, "r²SCAN-D4": -0.2, "B2GP-PLYP-D3(BJ)": -0.19, "CCSD(T)": -0.32}, {"member": "e⁻ + GaCl(NH2)2 → GaCl(NH2)⁻ + NH2 (X = NH2, amido)", "ωB97M-V": 1.43, "PBE0-D3(BJ)": 1.44, "r²SCAN-D4": 1.34, "B2GP-PLYP-D3(BJ)": 1.51, "CCSD(T)": 1.52}, {"member": "e⁻ + GaCl(NMe2)2 → GaCl(NMe2)⁻ + NMe2 (X = NMe2, dimethylamido)", "ωB97M-V": 0.69, "PBE0-D3(BJ)": 0.68, "r²SCAN-D4": 0.55, "B2GP-PLYP-D3(BJ)": 0.86}, {"member": "e⁻ + GaCl(OH)2 → GaCl(OH)⁻ + OH (X = OH, hydroxo)", "ωB97M-V": 1.52, "PBE0-D3(BJ)": 1.55, "r²SCAN-D4": 1.57, "B2GP-PLYP-D3(BJ)": 1.66, "CCSD(T)": 1.69}], "agreement": {"margin": 0.05, "all methods": {"on_each_member's_sign": {"agree": 9, "disagree": 0}, "on_each_pair's_order": {"agree": 33, "disagree": 0, "too_close_to_tell": 3}}, "PBE0-D3(BJ) against ωB97M-V": {"on_each_member's_sign": {"agree": 9, "disagree": 0}, "on_each_pair's_order": {"agree": 35, "disagree": 0, "too_close_to_tell": 1}, "mean_difference": 0.0522, "mean_absolute_difference_as_percent_of_the_mean_size": 5.3, "mean_absolute_difference_in_changes_between_members_as_percent_of_their_mean_size": 10.5}, "r²SCAN-D4 against ωB97M-V": {"on_each_member's_sign": {"agree": 9, "disagree": 0}, "on_each_pair's_order": {"agree": 33, "disagree": 0, "too_close_to_tell": 3}, "mean_difference": 0.03, "mean_absolute_difference_as_percent_of_the_mean_size": 11.4, "mean_absolute_difference_in_changes_between_members_as_percent_of_their_mean_size": 20.5}, "B2GP-PLYP-D3(BJ) against ωB97M-V": {"on_each_member's_sign": {"agree": 9, "disagree": 0}, "on_each_pair's_order": {"agree": 35, "disagree": 0, "too_close_to_tell": 1}, "mean_difference": 0.119, "mean_absolute_difference_as_percent_of_the_mean_size": 10.6, "mean_absolute_difference_in_changes_between_members_as_percent_of_their_mean_size": 10.1}, "CCSD(T) against ωB97M-V": {"on_each_member's_sign": {"agree": 8, "disagree": 0}, "on_each_pair's_order": {"agree": 27, "disagree": 0, "too_close_to_tell": 1}, "mean_difference": 0.103, "mean_absolute_difference_as_percent_of_the_mean_size": 8.7, "mean_absolute_difference_in_changes_between_members_as_percent_of_their_mean_size": 7.6}}}]}